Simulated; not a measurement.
{"material": "amorphous Sb₄₁Te₃₁Se₂₈", "nominal_atomic_percent": {"Sb": 41.0, "Se": 28.0, "Te": 31.0}, "how_its_cells_were_made": "A learned potential (a NEP) cooled 6 melts of about 100 atoms (starting temperature 1200 K) at 0.7 to 6.3 K/ps, under 0.3 GPa, and another, PET-MAD, annealed them. VASP, in r²SCAN+rVV10 without spin, then relaxed each glass's atoms and volume at 0 K. The melts were cooled under a load, which was chosen to bring six trial glasses near their measured densities. So fast a quench leaves more disorder than a real glass has, and the composition may really crystallise or unmix.", "cell": "Number 2 of 6. One cell's values scatter about the glass's.", "atoms_in_the_cell": {"Sb": 42, "Se": 29, "Te": 32}, "structure": {"method": "A learned potential's quench, last relaxed in r²SCAN+rVV10 by our DFT code.", "cubic_cell_side_angstrom": 15.119, "positions_angstrom": {"Sb": [[1.51, 6.54, 5.4], [1.21, 10.52, 6.11], [3.9, 2.99, 11.15], [2.52, 11.5, 11.0], [7.43, 8.56, 13.02], [5.05, 7.53, 6.07], [6.84, 5.08, 12.76], [10.06, 8.43, 8.45], [3.51, 1.51, 7.27], [0.48, 9.7, 13.93], [10.84, 6.04, 0.18], [0.44, 1.36, 0.05], [11.16, 9.62, 13.98], [12.26, 9.78, 2.62], [13.91, 6.28, 13.03], [3.19, 6.97, 13.6], [12.13, 14.06, 13.0], [2.82, 12.01, 2.55], [8.91, 5.79, 5.56], [6.28, 10.26, 3.28], [4.84, 12.37, 6.94], [13.07, 7.23, 6.34], [5.22, 10.94, 11.84], [13.39, 13.1, 6.22], [7.63, 0.55, 14.24], [14.29, 4.29, 2.58], [9.52, 12.38, 6.63], [6.19, 4.8, 8.62], [3.47, 2.3, 3.37], [13.28, 2.62, 7.42], [3.75, 5.26, 2.99], [14.05, 13.44, 1.9], [12.22, 10.82, 9.79], [4.02, 14.71, 0.33], [4.02, 14.07, 10.54], [0.96, 5.33, 10.21], [9.12, 2.46, 7.56], [13.92, 1.9, 11.28], [10.39, 2.78, 12.39], [8.16, 14.64, 3.76], [8.63, 11.72, 0.63], [10.49, 2.45, 3.27]], "Se": [[11.51, 13.62, 7.91], [5.67, 2.76, 12.98], [0.25, 7.51, 7.54], [14.03, 14.4, 11.2], [4.59, 5.48, 10.67], [9.35, 14.31, 0.55], [2.61, 0.97, 13.76], [4.95, 0.98, 5.2], [2.84, 14.15, 8.23], [12.83, 8.23, 0.61], [9.56, 10.63, 9.71], [6.95, 7.18, 7.77], [12.87, 10.95, 12.3], [13.01, 4.49, 14.71], [1.05, 15.03, 2.18], [11.29, 11.65, 0.89], [10.09, 12.92, 4.12], [1.65, 7.87, 0.32], [6.27, 8.8, 10.74], [14.84, 11.7, 7.89], [7.62, 3.53, 5.69], [12.36, 8.18, 9.59], [12.12, 1.42, 13.86], [13.53, 5.17, 10.69], [11.89, 1.85, 9.59], [5.82, 13.86, 13.74], [1.36, 3.62, 1.29], [14.32, 13.69, 14.46], [3.71, 9.71, 3.37]], "Te": [[8.69, 11.27, 12.96], [6.26, 6.46, 3.68], [5.1, 9.42, 14.37], [11.42, 9.66, 6.19], [9.76, 8.75, 3.45], [6.88, 10.3, 6.03], [10.98, 6.97, 12.58], [1.99, 13.06, 5.05], [0.27, 10.9, 2.02], [2.34, 11.88, 13.84], [10.65, 4.92, 7.71], [14.86, 0.35, 6.79], [3.32, 10.16, 7.97], [1.24, 8.47, 11.47], [8.82, 3.8, 14.63], [10.95, 5.18, 3.55], [5.58, 1.65, 1.58], [7.64, 14.62, 6.6], [0.48, 3.9, 5.16], [5.91, 13.06, 2.91], [1.43, 4.55, 12.89], [8.49, 4.91, 10.49], [8.81, 8.39, 0.83], [5.61, 1.68, 9.13], [6.26, 12.66, 9.45], [0.78, 2.55, 9.22], [11.09, 1.31, 5.83], [13.13, 1.66, 2.67], [4.6, 5.18, 0.35], [8.91, 0.47, 11.69], [14.2, 7.57, 3.81], [3.67, 5.07, 6.83]]}}, "density": {"method": "The volume that VASP's r²SCAN+rVV10 gave after the learned potential's quench.", "known_error": "It was about 4% under the measured density in 32 chalcogenide glasses and films.", "g_per_cm3": 5.52}, "thermal_conductivity": {"method": "Calculated by the harmonic theory of Allen and Feldman, in r²SCAN+rVV10 without spin, by our plane-wave PAW DFT code. That relaxed the cell's atoms again at its volume, to 0.003 eV/Å, and found its force constants by perturbation theory, at 300 eV and Γ. They were interpolated to 4×4×4 wavevectors, with the long-ranged forces of the Born charges. A mode's diffusivity sums its couplings to the others by the heat flux, and we gave that sum's delta function a Gaussian's standard deviation of 0.28 meV, which is four spacings of the lower half of the modes. The modes have Bose–Einstein statistics, and the structure is frozen at every temperature. Anharmonicity, the long free paths of sound waves, any electrons' heat and a film's interfaces are left out.", "known_error": "It usually reads low, and it failed its check on changes. For about 35 chalcogenide glasses and films at room temperature, it gave a median of about 0.75 of the measured value, and 0.6 to 1.15 for eight in ten. Most bulk selenides read about 0.7, as did Ge₂Sb₂Te₅, the best-measured film, while one laboratory's films and two Te-rich glasses mostly read high. It followed the changes among bulk Ge–Ga–Se glasses, but among like tellurides it did worse than assuming none. Other temperatures are unchecked, and many such glasses soften or crystallise below 600 K.", "at_300_k_w_per_m_k": 0.157, "along_x_y_and_z_at_300_k_w_per_m_k": [0.17, 0.146, 0.154], "by_temperature_w_per_m_k": {"100 K": 0.145, "150 K": 0.152, "200 K": 0.154, "250 K": 0.156, "300 K": 0.157, "400 K": 0.157, "500 K": 0.158, "600 K": 0.158}}, "dielectric_response": {"method": "Perturbation theory in r²SCAN+rVV10 by our DFT code, on one shifted k-point, with the ions' part from the harmonic modes at Γ. One soft mode can dominate that part in a cell.", "known_error": "These weren't checked against measurements, and defect levels in a quenched cell's gap can inflate them. In 99 chalcogenide cells the electronic constant was a median 6% above that of a method in VASP, and the static one 9%. In this cell, the program warned that the k-points may be too few for this response.", "electronic_dielectric_constant": 15.1, "static_dielectric_constant": 38.8, "mean_born_charges_e": {"Sb": 3.24, "Se": -2.25, "Te": -2.21}}, "notes_on_the_results": {"remarks": ["3 of the 6 melts showed Bragg peaks at first, and ended amorphous only when cooled again, faster."]}, "run_times": ["r²SCAN+rVV10 relaxation, perturbation theory with a field and Allen–Feldman sums in our DFT code (103 atoms): 3,290 s on 16 vCPUs (AMD EPYC)."]}